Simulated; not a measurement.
{"formula": "Na2CO3", "space_group": "P6_3/mmc", "property": "elastic stiffness", "method": {"name": "r²SCAN, from the stresses under strains of about 1% with the atoms relaxed, at 0 K", "program": "dft", "known_error": "In our tests of r²SCAN on semiconductors and insulators without moments, the bulk modulus was typically 6% from the measured one (167 crystals), and the shear modulus 4%, mostly too high (57)."}, "notes": ["The constants are the independent ones, in Voigt's notation, with x along a and y in the plane of a and b.", "The remaining notes are on the crystal's structure and ground state.", "A real form can lie above another if it is made at high pressure or temperature. DFT can also misrank two forms, as r²SCAN puts rutile above anatase, and hcp Co above bcc.", "The gap in r²SCAN is typically 20 to 30% too narrow, by our tests."], "values": {"bulk_modulus_GPa": null, "shear_modulus_GPa": null, "young_modulus_GPa": null, "poisson_ratio": null, "elastically_stable": false, "elastic_constants_GPa": {"C11": 124, "C12": 45.5, "C13": 28.8, "C33": 52.1, "C44": -36.1}, "density_g_per_cm3": 2.44}, "measured": ["Measured on Na2CO3 (C2/m): density 2532 kg/m³, or 2.532 g/cm³ (293 K).", "Measured on Na2CO3 (C2/m): density 2.53 g/cm³ (printed as specific gravity).", "Measured on Na2CO3 (C2/m): density 2.53 g/cm³ (293 to 298 K)."], "structure": {"cell": {"a": 5.216, "c": 6.132}, "sites": [["Na", "2a", 0, 0, 0], ["Na", "2c", "1/3", "2/3", 0.25], ["C", "2d", "1/3", "2/3", 0.75], ["O", "6h", 0.809, 0.618, 0.25]], "relaxed_in": "r²SCAN", "starting_structure": "a calculated one from the Materials Project"}, "ground_state": {"method": "r²SCAN", "program": "dft", "energy_above_hull_meV_per_atom": 27, "magnetic_order": "none"}, "notes_on_the_results": {"notes": ["The crystal is mechanically unstable, and has no moduli: the strain ε₄ lowers its energy.", "The remaining notes are on the crystal's structure and ground state.", "The crystal lies 27 meV per atom above another structure of this formula, one built by analogy with a form of K₂CO₃, in space group P2_1/c."]}, "run_times": {"this_property": ["r²SCAN relaxation in a fixed cell for the elastic constants, 3 runs (12 atoms, 180 k-points): from 7 s (3 steps) to 8 s (1 step) on 4 vCPUs (AMD EPYC), summing to 23 s.", "r²SCAN relaxation in a fixed cell for the elastic constants, 2 runs (12 atoms, 180 k-points, 5 steps): 12 to 13 s each on 16 vCPUs (AMD EPYC).", "Together these used 8.2 vCPU-minutes."]}}